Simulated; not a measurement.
{"formula": "Sr2ErNpN4", "space_group": "P2/m", "property": "band gap", "method": {"name": "HSE06, without phonons or spin–orbit coupling", "program": "our DFT code", "known_error": "We have no test on such magnets, and in our tests on four magnetic dioxides of actinides HSE06 missed the measured gap by 0.3 eV on average."}, "notes": ["Whether the gap is direct is judged in the zone of the magnetic cell, which is twice as large as the crystal's primitive cell and folds its bands.", "Spin–orbit coupling, which is left out, splits the 5f bands of neptunium, and may change this gap markedly.", "Real 4f levels can lie within the gap, and absorb light below it.", "HSE06 with spin–orbit coupling isn't set up here for magnets.", "The remaining notes are on the crystal's structure and ground state.", "Er is calculated as trivalent, with its 4f electrons held in the core, so their moment and levels are left out. Its PAW file is pslibrary's, regenerated with an added f projector that was set by agreement with VASP.", "A partly filled 5f shell has several states in r²SCAN, and a calculation can end in one that is up to 0.1 eV per atom above the lowest, with another gap and another ranking of the magnetic orders.", "The ground state's moments on neptunium are the spins alone, without the orbital moments that spin–orbit coupling brings. The real moments on neptunium, and their order, may be quite different, or they may vanish.", "r²SCAN puts the filled 5f levels of neptunium too high and the empty ones too low, so the real gap may be much wider than r²SCAN's. Spin–orbit coupling, which is left out, splits the 5f bands of neptunium, and may change the band gap markedly.", "r²SCAN can choose the wrong magnetic order, or give one to a crystal that really has none."], "caution": "The crystal's structure or ground state is in some doubt; see the notes after the results.", "values": {"band_gap_eV": 1.56, "gap_type": "indirect", "least_direct_gap_eV": 1.65, "band_gap_with_spin_orbit_eV": null}, "structure": {"cell": {"a": 6, "b": 3.58, "c": 6.269, "beta": 107.83}, "sites": [["Sr", "1a", 0, 0, 0], ["Sr", "1e", 0.5, 0.5, 0], ["Er", "1f", 0, 0.5, 0.5], ["Np", "1g", 0.5, 0, 0.5], ["N", "2m", 0.2598, 0, 0.6971], ["N", "2n", 0.2665, 0.5, 0.2901]], "relaxed_in": "r²SCAN", "starting_structure": "a calculated one from the Alexandria database"}, "ground_state": {"method": "r²SCAN", "program": "our DFT code", "energy_above_hull_meV_per_atom": 17, "band_gap_eV": 0.19, "magnetic_order_without_4f_moments": "antiferromagnetic", "kind_of_order_is_decided_in_this_method": false}, "notes_on_the_results": {"notes": ["HSE06 was started in more than one way, since it can stay in whichever state of an open shell it begins with.", "The run that is given began from a filling of the orbitals that a search in PBEsol+U had found, with a U on the d or f orbitals in its semilocal first stage alone.", "It ends 0.5 meV per atom below the state that HSE06 reaches from r²SCAN's moments alone, on the same structure.", "Another state of the electrons lies only 0.5 meV per atom above this one in HSE06, and has a gap of about 1.4 eV, so the result hangs on a very small difference in energy.", "The remaining notes are on the crystal's structure and ground state.", "The magnetic order is undecided, since the lowest states are too close to rank with confidence."]}, "run_times": {"this_property": ["Our DFT code, HSE06 single point with band energies, 2 runs (16 atoms, 32 k-points, bands at 3 k-points, spin-polarised): 4.9 to 29 min each on 16 vCPUs (Intel Xeon).", "Our DFT code, PBEsol+U single point, 3 runs (16 atoms, 12 k-points, spin-polarised): 25 s to 1.9 min each on 4 vCPUs (Intel Xeon), summing to 3.0 min.", "Our DFT code, PBEsol+U search for the lowest filling of the orbitals (16 atoms, 12 k-points, spin-polarised, light settings): 3.1 min on 4 vCPUs (Intel Xeon).", "Together these used 9.6 vCPU-hours."]}}